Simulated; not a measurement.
{"formula": "NaSr2MnH6", "space_group": "Fm-3m", "property": "electric field gradients and quadrupole couplings", "method": {"name": "r²SCAN", "program": "dft", "known_error": "In our tests on 74 crystals, 83 quadrupole couplings of various elements lay typically 10% from the measured ones, and within 25% four times in five, though small ones can be far off."}, "notes": ["The gradients are for atoms at rest. Vzz is the tensor's principal value of largest size. A coupling is the size of eQVzz/h, for the isotope's tabulated quadrupole moment Q (Stone, IAEA, INDC(NDS)-0833, 2021).", "Our tests had no ²H.", "The remaining notes are on the crystal's structure and ground state.", "The gap in r²SCAN is typically 20 to 30% too narrow, by our tests."], "values": {"sites": {"Na": {"Vzz_1e21_V_per_m2": 0.0}, "Sr": {"Vzz_1e21_V_per_m2": 0.0}, "Mn": {"Vzz_1e21_V_per_m2": 0.0}, "H": {"Vzz_1e21_V_per_m2": 0.87, "asymmetry": 0.0, "Vzz_axis": "along ⟨100⟩ (towards a neighbouring Mn)", "isotope": "2H", "quadrupole_coupling_size_MHz": 0.06, "highest_NQR_line_MHz": 0.045}}}, "structure": {"cell": {"a": 7.677}, "sites": [["Na", "4a", 0, 0, 0], ["Sr", "8c", 0.25, 0.25, 0.25], ["Mn", "4b", 0.5, 0.5, 0.5], ["H", "24e", 0.2781, 0, 0]], "relaxed_in": "r²SCAN", "starting_structure": "a calculated one from the Open Quantum Materials Database"}, "ground_state": {"method": "r²SCAN", "program": "dft", "energy_above_hull_meV_per_atom": 60, "magnetic_order": "none"}, "notes_on_the_results": {"notes": ["Among the atoms of H, Vzz lies along 3 different directions."]}, "run_times": {"this_property": ["r²SCAN single point with electric field gradients (10 atoms, 7×7×7 k-mesh): 3 s on 4 vCPUs (AMD EPYC)."]}}